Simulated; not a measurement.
{"formula": "TbEr2YN4", "space_group": "P2/m", "property": "band gap", "method": {"name": "HSE06, without phonons or spin–orbit coupling", "program": "our DFT code", "known_error": "In our tests on six semiconductors with 4f electrons in the core, HSE06's gap was narrower than the measured one, mostly an edge of absorption, by 0.35 eV on average and by up to 0.6."}, "notes": ["Real 4f levels can lie within the gap, and absorb light below it.", "Coordinates of k are in the reciprocal axes of the conventional cell.", "The remaining notes are on the crystal's structure and ground state.", "Tb and Er are calculated as trivalent, with their 4f electrons held in the core, so those moments and levels are left out. Their PAW files are pslibrary's, regenerated with an added f projector that was set by agreement with VASP."], "values": {"band_gap_eV": 0.94, "gap_type": "direct", "valence_top_at": "Γ", "conduction_bottom_at": "Γ", "least_direct_gap_eV": 0.94}, "structure": {"cell": {"a": 5.958, "b": 3.44, "c": 5.959, "beta": 109.47}, "sites": [["Tb", "1a", 0, 0, 0], ["Er", "1f", 0, 0.5, 0.5], ["Er", "1g", 0.5, 0, 0.5], ["Y", "1e", 0.5, 0.5, 0], ["N", "2m", 0.2493, 0, 0.7462], ["N", "2n", 0.2519, 0.5, 0.2542]], "relaxed_in": "r²SCAN", "starting_structure": "a calculated one from the Alexandria database"}, "ground_state": {"method": "r²SCAN", "program": "our DFT code", "energy_above_hull_meV_per_atom": 5, "band_gap_eV": 0.44, "magnetic_order_without_4f_moments": "none"}, "notes_on_the_results": {"notes": ["The conduction bands are as low at the zone-boundary point k = (0.5, 0.5, −0.5), to within 0.01 eV."]}, "run_times": {"this_property": ["Our DFT code, HSE06 single point with band energies (8 atoms, 128 k-points, bands at 2 k-points): 84 s on 16 vCPUs (Intel Xeon)."]}}